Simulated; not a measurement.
{"formula": "TlOCl", "space_group": "Pmmn", "property": "one free layer's structure and bands, and the energy to peel it off the crystal", "method": {"name": "r²SCAN+rVV10, with HSE06 for the gap that is marked so", "program": "dft", "known_error": "In our tests its exfoliation energies lay within the wide scatter of measurements for three crystals and 35% under the one measurement for a fourth, the gaps of 11 monolayers were on average a fifth narrower than tunnelling spectra give on a substrate (which itself narrows them), and the ionisation energies of three dichalcogenides were within 0.15 eV of the usual values on a substrate, so that with the narrow gaps their affinities came out 0.4 to 0.6 eV too large, while wide-gap BN's ionisation energy was 1.5 eV too small. Those tests were all without HSE06."}, "notes": ["The layer's other figures leave out spin–orbit coupling.", "The shortest contact between the crystal's layers is Cl–Cl.", "The layer was relaxed with about 14 Å of vacuum between its images, keeping its symmetry, and wasn't tested for distortions or unstable vibrations. Its cell is converged to about 0.3% by its stress, with any steps made between relaxations in fixed cells.", "The space group and the ground state are the bulk crystal's, as are the sizes of the errors in the later notes, though their warnings about the method hold for the layer too."], "caution": "Some of these results are doubtful; see the notes after them.", "structure": {"free_layer": {"layer_group_in_its_standard_setting": "pmmn", "cell": {"a": 3.666, "b": 4.203, "gamma": 90.0}, "columns": ["element", "x", "y", "height_Å"], "atoms": [["Tl", 0.75, 0.75, -1.069], ["Tl", 0.25, 0.25, 1.069], ["Cl", 0.25, 0.75, -2.918], ["Cl", 0.75, 0.25, 2.918], ["O", 0.75, 0.25, -0.37], ["O", 0.25, 0.75, 0.37]], "relaxed_in": "r²SCAN+rVV10"}, "bulk_crystal": {"origin_choice": 2, "cell": {"a": 3.683, "b": 4.201, "c": 8.101}, "sites": [["Tl", "2a", 0.25, 0.25, 0.1316], ["Cl", "2b", 0.25, 0.75, 0.6414], ["O", "2b", 0.25, 0.75, 0.0454]], "relaxed_in": "r²SCAN+rVV10", "starting_structure": "a calculated one, made by putting other elements into a structure from the Materials Project or the Crystallography Open Database and relaxing it with the learned potential PET-OMat"}}, "values": {"exfoliation_energy_meV_per_Å2": 13.5, "exfoliation_energy_meV_per_atom": 35, "layer_band_gap_eV": 1.44, "layer_gap_is_direct": false, "layer_least_direct_gap_eV": 1.78, "layer_valence_top_at": "S", "layer_conduction_bottom_at": "Γ", "layer_band_gap_hse06_eV": 2.22, "layer_band_gap_with_spin_orbit_eV": 1.44, "layer_ionisation_energy_eV": 7.83, "layer_electron_affinity_eV": 6.38, "layer_magnetic_order": "none", "layer_thickness_between_outermost_nuclei_Å": 5.84, "layer_strain_when_freed_percent": {"least": -0.5, "greatest": 0.1}, "layer_spacing_in_the_crystal_Å": 8.1, "shortest_contact_between_layers_Å": 3.61}, "ground_state": {"method": "r²SCAN+rVV10", "program": "dft", "energy_above_hull_meV_per_atom": 0, "magnetic_order": "none"}, "notes_on_the_results": {"notes": ["Where the edges lie is less sure than the gap, since other valleys may come close.", "In HSE06, by the DFT code, at the same positions and without spin–orbit coupling, the layer's gap is 2.22 eV, indirect by 0.35 eV. The crystal's gap in HSE06 is 1.86 eV.", "In the DFT code's r²SCAN+rVV10, the layer's gap is 1.44 eV with spin–orbit coupling and 1.44 eV without.", "The remaining notes are on the crystal's structure and ground state.", "Learned potentials relaxed some other structures of this formula and put them higher, and DFT didn't calculate them, so one may still be lower.", "At its size, the gap in r²SCAN+rVV10 is typically 20 to 40% too narrow, by our tests, and can be under half the real one."]}, "run_times": {"this_property": ["r²SCAN+rVV10 single point, 6 runs (6 atoms): from 4 s (42 k-points, cell with vacuum) to 7 s (36 k-points, cell with vacuum) on 4 vCPUs (AMD EPYC), summing to 32 s.", "r²SCAN+rVV10 relaxation in a fixed cell, 4 runs (6 atoms, 36 k-points, cell with vacuum): from 9 s (4 steps) to 10 s (5 steps) on 4 vCPUs (AMD EPYC), summing to 38 s.", "r²SCAN+rVV10 single point with band energies, 8 runs (6 atoms): from 6 s (42 k-points, bands at 31 k-points, cell with vacuum) to 15 s (30 k-points, bands at 62 k-points) on 4 vCPUs (AMD EPYC), summing to 72 s.", "HSE06 single point with band energies, 3 runs (6 atoms): from 11 s (120 k-points, bands at 1 k-point) to 17 s (50 k-points, bands at 3 k-points) on 16 vCPUs (AMD EPYC), summing to 41 s.", "r²SCAN+rVV10+SOC single point with band energies (6 atoms, 24 k-points, bands at 15 k-points, cell with vacuum): 6 s on 16 vCPUs (AMD EPYC).", "Together these used 22 vCPU-minutes."]}}